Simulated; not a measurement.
{"formula": "Fr2TlYBr6", "space_group": "Fm-3m", "property": "spin–orbit splittings at the band edges", "method": {"name": "r²SCAN with spin–orbit coupling", "program": "dft", "known_error": "In our tests on 11 semiconductors with no atom heavier than tellurium, r²SCAN's split-off energies were typically 5% under the measured ones (in Carrier and Wei, arXiv:cond-mat/0403409), while its gaps are usually too narrow, and its spin splittings have had only one test against measurement (Sakano et al., arXiv:1205.3005)."}, "notes": ["The bands, and so the gap, were made self-consistent with spin–orbit coupling, with no atom moved.", "The crystal has an inversion, which with time reversal keeps every level twofold, so no band's spins are split.", "The remaining notes are on the crystal's structure and ground state.", "Nearly all the compounds of Fr from which the hull is built are copies of like elements' compounds, so a missing competing phase is likelier than usual.", "The gap of a halide in r²SCAN+rVV10 is typically 25 to 35% too narrow, by our tests.", "With spin–orbit coupling a gap in r²SCAN+rVV10 is usually too narrow, so it needn't be nearer the real one than the gap without."], "values": {"r²SCAN_gap_without_the_coupling_eV": 3.94, "r²SCAN_gap_with_the_coupling_eV": 3.71, "valence_top_at": "L", "conduction_bottom_at": "L", "valence_spin_splitting_meV": 0, "valence_spin_splitting_coefficient_α_eV_Å": 0, "conduction_spin_splitting_meV": 0, "conduction_spin_splitting_coefficient_α_eV_Å": 0}, "structure": {"cell": {"a": 11.778}, "sites": [["Fr", "8c", 0.25, 0.25, 0.25], ["Tl", "4a", 0, 0, 0], ["Y", "4b", 0.5, 0.5, 0.5], ["Br", "24e", 0.265, 0, 0]], "relaxed_in": "r²SCAN+rVV10", "starting_structure": "a guess, made by putting other elements into another crystal's structure, with its cell estimated from like compounds, by learned potentials and a fit to DFT's volumes"}, "ground_state": {"method": "r²SCAN+rVV10", "program": "dft", "energy_above_hull_meV_per_atom": 27, "magnetic_order": "none"}, "notes_on_the_results": {"notes": ["Without the coupling, the conduction edge at L has three levels within 284 meV. With it, the second pair of levels there lies 426 meV higher than the first, and the third 510 meV higher. The closest fit to one threefold level has a split-off energy of 383 meV. That doesn't count as a value, since without the coupling another level lies 776 meV higher, and the coupling here may be strong enough to mingle the two.", "Without the coupling, the valence edge isn't a threefold level that lies clear of the other bands, so it gets no split-off energy."]}, "run_times": {"this_property": ["r²SCAN single point, 2 runs (10 atoms): 6 s (5×5×5 k-mesh) and 9 s (3×3×3 k-mesh) on 4 vCPUs.", "r²SCAN single point with band energies, 2 runs (10 atoms, 3×3×3 k-mesh): 10 s (bands at 22 k-points) and 14 s (bands at 12 k-points) on 4 vCPUs.", "r²SCAN+SOC single point with band energies (10 atoms, 3×3×3 k-mesh, with a search for the band edges over many further k-points): 58 s on 16 vCPUs (Intel Xeon).", "Together these used 18 vCPU-minutes."]}}